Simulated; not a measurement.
{"formula": "CsRbSnTe2Se", "space_group": "C2/m", "property": "Mössbauer parameters", "of": {"nucleus": "119Sn"}, "method": {"name": "r²SCAN+rVV10", "program": "dft", "known_error": "In our tests its isomer shifts missed 27 measured ones by 0.12 mm/s on average, and its splittings were typically a quarter off, and too large for tin(II)."}, "notes": ["The parameters are for atoms at rest. Velocities are for the γ ray of 23.87 keV. The splitting has the sign of eQVzz, for the excited level's tabulated quadrupole moment Q of −132 mb (Stone, IAEA, INDC(NDS)-0833, 2021).", "The isomer shift is against CaSnO₃ or SnO₂, from the density at the nucleus by a straight line that is fitted to the measured shifts of 27 sites. How well it ranks similar crystals hasn't been tested.", "Spin–orbit coupling is left out, which can move the gradients at and beside Sn and Te. In our tests it moved some heavy elements' by next to nothing, and Bi's in Bi₂Se₃ by over half.", "Where the asymmetry is near 1, the signs and Vzz's axis say little.", "The remaining notes are on the crystal's structure and ground state.", "Without spin–orbit coupling, a narrow gap in r²SCAN+rVV10 of a compound of Sb, Te, Hg or Tl can be too wide as well as too narrow."], "values": {"sites": {"Sn": {"isomer_shift_mm_per_s": 1.67, "quadrupole_splitting_mm_per_s": 1.02, "Vzz_1e21_V_per_m2": -11.1, "asymmetry": 0.83, "Vzz_axis": "at 25° to its shortest bond (to Se)"}}}, "structure": {"cell": {"a": 15.038, "b": 7.795, "c": 10.573, "beta": 123.43}, "sites": [["Cs", "4i", 0.1638, 0, 0.7985], ["Rb", "4i", 0.3997, 0, 0.6213], ["Sn", "4i", 0.13, 0, 0.1966], ["Te", "4g", 0, 0.2658, 0], ["Te", "4i", 0.3208, 0, 0.2305], ["Se", "4i", 0.1265, 0, 0.4283]], "relaxed_in": "r²SCAN+rVV10", "starting_structure": "a calculated one from the Open Quantum Materials Database"}, "ground_state": {"method": "r²SCAN+rVV10", "program": "dft", "energy_above_hull_meV_per_atom": 30, "magnetic_order": "none"}, "notes_on_the_results": {"notes": ["By Löwdin's projections, Sn's valence shell holds 1.30 s and 2.23 p electrons, of which the p orbital along the axis of Vzz holds 0.75 electrons, and the two across it 0.74 each on average. These counts move charge from anions to cations, so they compare only between sites with like neighbours, and to about 0.03 electron. In our tests an imbalance of under 0.2 electron followed the gradient poorly. In a few test crystals an s electron was worth about +3.6 mm/s of shift, and a p electron −0.4."]}, "run_times": {"this_property": ["r²SCAN+rVV10 single point with electric field gradients (12 atoms, 96 k-points): 23 s on 16 vCPUs (Intel Xeon).", "r²SCAN+rVV10 single point (12 atoms, 96 k-points): 32 s on 16 vCPUs (Intel Xeon).", "Together these used 15 vCPU-minutes."]}}